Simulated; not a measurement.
{"formula": "Fe4CoIr", "space_group": "C2/m", "property": "Bader charges", "method": {"name": "r²SCAN, with Bader's analysis of the density", "program": "our DFT code", "known_error": "In our tests on over 100 crystals, our DFT code's and VASP's mean charges of an element differed by 0.01 e in the median, and by about 0.3 e at most, in perchlorates, where our DFT code's match a calculation with all the electrons."}, "notes": ["Sites are numbered by element in the order of the structure's list, and are given only where an element's atoms differ by 0.05 e or more.", "A Bader charge is not an oxidation state: in a salt it's usually smaller, and in an alloy it also counts how the atoms share the space.", "Our own script averages the atoms' charges, and gives any maximum of the density on a bond between two like atoms of a non-metal or metalloid to those atoms.", "Electrons between the atoms, as in an electride, count as an atom's unless the density has a maximum there.", "The values leave out spin–orbit coupling.", "The remaining notes are on the crystal's structure and ground state.", "r²SCAN puts the magnetic metals Cr, Fe and Co too low in energy beside many of their compounds, so one that has been made can seem unstable, most of all where that element is among its competing phases.", "The magnetic orders were compared without spin–orbit coupling, which is strong on Ir, and can change which is lowest.", "r²SCAN can give a metal moments that are too large, or that the real one lacks, and can choose the wrong order."], "values": {"mean_charges_e": {"Fe": 0.29, "Co": -0.11, "Ir": -1.06}, "charges_of_unlike_sites_e": {"Fe1": 0.34, "Fe2": 0.25}, "mean_basin_volumes_Å3": {"Fe": 11.0, "Co": 11.9, "Ir": 18.0}}, "structure": {"cell": {"a": 9.274, "b": 2.893, "c": 5.783, "beta": 107.93}, "sites": [["Fe", "4i", 0.3311, 0, 0.6755], ["Fe", "4i", 0.3339, 0, 0.1578], ["Co", "2a", 0, 0, 0], ["Ir", "2c", 0, 0, 0.5]], "relaxed_in": "r²SCAN", "starting_structure": "a calculated one from the Alexandria database"}, "ground_state": {"method": "r²SCAN", "program": "our DFT code", "energy_above_hull_meV_per_atom": 13, "magnetic_order": "ferromagnetic"}, "run_times": {"this_property": ["Our DFT code, r²SCAN single point with Bader charges (6 atoms, 1,152 k-points, spin-polarised): 38 s on 16 vCPUs (AMD EPYC)."]}}